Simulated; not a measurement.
{"formula": "Sc4Ru2CuAl", "space_group": "R-3m", "property": "relaxed structure and formation energy", "method": {"name": "r²SCAN", "program": "dft", "known_error": "On alloys and other crystals with few anions or none in our tests, it missed measured formation enthalpies by 0.05 eV per atom and volumes by 1.5% on average. Its competing phases and elements may have used any of our builds. Put on one zero, their energies agreed within 0.13 meV per atom in nine of ten, but about one magnetic run in fifty ended in another state."}, "notes": ["A learned potential took the relaxation's first steps, and DFT finished it. No distortion of lower symmetry was looked for, except any that an order of spins or orbitals brings, so the crystal may be unstable against one.", "The hull is built from a list of measured and predicted phases of these elements, in the same method. Most of those were relaxed by a learned potential and then loosely by DFT, which in a few left the potential's cell as it was.", "In our tests the cohesive energies of 22 transition metals missed by 0.4 eV per atom on average, and a compound carries its elements' errors in proportion.", "The states at the Fermi level are averaged over about 0.1 eV.", "A label such as Sc1 counts that element's sites, in the structure's order.", "The formation energy is relative to hcp Sc (ferromagnetic in r²SCAN, unlike the real metal; the moments lower that metal by about 40 meV per Sc atom), hcp Ru, fcc Cu and fcc Al.", "Our list of phases has no other structure of this formula, so none was compared."], "values": {"formation_energy_eV_per_atom": -0.512, "energy_above_hull_meV_per_atom": 44, "cohesive_energy_eV_per_atom": 5.04, "band_gap_eV": 0.0, "states_at_fermi_level_per_eV_per_atom": 0.51, "unenhanced_sommerfeld_coefficient_mJ_per_K2_per_mol_of_atoms": 1.19, "density_g_per_cm3": 5.73, "volume_Å3_per_atom": 17.13, "magnetic_order": "none", "dimensions_of_bonding": 3, "is_polar": false, "nearest_neighbours_Å": {"Sc–Cu": 2.73, "Sc–Ru": 2.77, "Sc–Al": 2.84}, "neighbours": {"Sc1": "1 Cu at 2.73 Å, 4 Ru (3 at 2.77 and 1 at 2.84 Å), 3 Al at 2.84 Å and 6 Sc (3 at 3.24 and 3 at 3.34 Å)", "Sc2": "3 Cu at 2.79 Å, 4 Ru (1 at 2.79 and 3 at 2.86 Å), 1 Al at 2.88 Å and 6 Sc (3 at 3.17 and 3 at 3.24 Å)", "Ru": "8 Sc at 2.77 to 2.86 Å, 3 Al at 3.22 Å and 3 Cu at 3.28 Å", "Cu": "8 Sc (2 at 2.73 and 6 at 2.79 Å) and 6 Ru at 3.28 Å", "Al": "8 Sc (6 at 2.84 and 2 at 2.88 Å) and 6 Ru at 3.22 Å"}, "lowest_mixture_of_other_formulas": [{"formula": "Sc2RuAl", "space_group": "P4/mmm", "share_of_atoms": 0.5, "formation_energy_eV_per_atom": -0.622, "structure_is_by_analogy": true}, {"formula": "Sc2RuCu", "space_group": "P4/mmm", "share_of_atoms": 0.5, "formation_energy_eV_per_atom": -0.488, "structure_is_from": "OQMD"}], "energy_above_that_mixture_meV_per_atom": 44}, "structure": {"cell": {"a": 4.595, "c": 22.483}, "sites": [["Sc", "6c", 0, 0, 0.1216], ["Sc", "6c", 0, 0, 0.3719], ["Ru", "6c", 0, 0, 0.2477], ["Cu", "3a", 0, 0, 0], ["Al", "3b", 0, 0, 0.5]], "relaxed_in": "r²SCAN", "before_relaxation": {"source": "a calculated one from the Alexandria database", "space_group": "R-3m", "cell": {"a": 4.615, "c": 22.642}, "sites": [["Sc", "6c", 0, 0, 0.1217], ["Sc", "6c", 0, 0, 0.3723], ["Ru", "6c", 0, 0, 0.2477], ["Cu", "3a", 0, 0, 0], ["Al", "3b", 0, 0, 0.5]]}}, "notes_on_the_results": {"notes": ["No lower state came from starting with parallel or opposed spins."]}, "run_times": {"relaxation_and_ground_state": ["The learned potential PET-MAD, first guess at the structure, which DFT may not use (8 atoms): 12 s on 4 vCPUs (AMD EPYC).", "r²SCAN single point, 9 runs: from 7 s (8 atoms, 256 k-points, light settings) to 27 s (16 atoms, 128 k-points, spin-polarised, light settings) on 4 vCPUs (AMD EPYC), summing to 2.4 min.", "r²SCAN single point, 2 runs (16 atoms, 128 k-points, spin-polarised, light settings): 15 to 16 s each on 16 vCPUs (AMD EPYC).", "r²SCAN relaxation (8 atoms, 256 k-points, 5 steps): 15 s on 4 vCPUs (AMD EPYC).", "r²SCAN single point with band energies (8 atoms, 392 k-points, bands at 154 k-points): 18 s on 4 vCPUs (AMD EPYC).", "Together these used 21 vCPU-minutes."]}}